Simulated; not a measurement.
{"step": "Ti(N(CH3)2)2Cl2* + H* → Ti(N(CH3)2)Cl2* + HN(CH3)2*", "face": "Al₃Ti(110)", "about": "Part of a network of reactions for the thermal atomic layer deposition of Al3Ti on itself. The slab was cut from the crystal at rev-vdW-DF2's lattice (a = 3.833, c = 8.610 Å), and is 8.1 Å thick, with its lowest 57% of atoms held and Al outermost. In rev-vdW-DF2 it had the lowest surface energy of 23 endings of 9 low-index faces that aren't polar, each in its smallest cell, at chemical potentials midway between those of the film's equilibria with its two neighbouring solids. In rev-vdW-DF2's tests of this slab with Cl, CO and an adatom, a finer k-mesh than the energies' moved an energy of adsorption by up to 0.03 eV (1.9%), a wider cell (where the site was the same) by 0.007 eV (0.5%), and more held layers by 0.07 eV (4.5%), where the percentages are of those energies' mean size.", "method": "Plane-wave PAW DFT in our DFT code. rev-vdW-DF2 made the structures and vibrations, from starts that learned potentials proposed, and r²SCAN+rVV10, optB88-vdW and RPBE are single points on those structures. optB88-vdW is close kin to rev-vdW-DF2, so their agreement shows little, and RPBE has no dispersion, so it binds large fragments too weakly. A star marks what is adsorbed. Each fragment is alone in its cell on a clean face, where a film that grows is crowded and rough. Energies are electronic, with no zero-point energy unless they say so. The slab is Al66Ti18, with its lowest 48 atoms held, in a cell of 1.40 nm² by 25 Å, with a dipole correction. Its k-mesh is 2×2 shifted for structures and 3×3 shifted for energies, which are extrapolated from a Gaussian smearing of 0.2 eV. Each energy had a search for lower electronic states. rev-vdW-DF2's also tested for a magnet, and the other methods have spin only where it found one. Wavenumbers are with the slab held still, so by the reduced mass the stretch of a bond to one of its atoms is too low, by up to about half where that atom is much the lighter. Reactants and products are each at their lowest found, and apart, from runs that aren't among those timed here. For a metal complex that any cycle doses, a whole silane, H2, O2, O3 and N2O, that is only among the forms in which it lands from the gas. Atoms count as bonded within 1.22 times the sum of their covalent radii plus 0.1 Å, and hollows of different stacking aren't told apart.", "search": "The learned potential PET-MAD began 18 scans and 40 guesses with the bonds half made, and refined the lowest, which it also tried at 24 other places. Another learned potential climbed from 32 copies of the lowest tops. DFT tried 2 of the lowest paths, and a lower one may exist. Moves between sites and conformers are taken to be faster than the step. One calculator jumped between all these structures, which is the likely cause of any warning on its trajectory's energy.", "known_errors": ["Against 15 barriers of small molecules on Ru, Rh, Ir and NiAl, derived from measurements (three are those of functionals that match molecular beams, one of them RPBE), the mean absolute error was 0.41 eV (46% of the mean size) in rev-vdW-DF2, 0.50 (55%) in r²SCAN+rVV10, 0.35 (39%) in optB88-vdW and 0.16 (18%) in RPBE. On average rev-vdW-DF2 put the 7 from the gas 0.56 eV (77%) too low, the 5 splittings on the surface 0.29 eV (31%) too low and the 3 recombinations 0.28 eV (22%) too high. In rev-vdW-DF2, 29 differences between them of over 0.2 eV (0.87 on average) were 58% off, and 86% had the right sign. So rev-vdW-DF2 missed our pass mark (0.2 eV and 25%, with differences under 50% off and 85% right in sign). RPBE met it. Trends between faces are barely tested. No measured case had a halogen, a precursor or a large ligand, or was on Mo or a silicide.", "In all 26 whole reactions that were checked against tabulated enthalpies (of metal halides, carbonyls and RuO₄), all four methods put the way from the gaseous precursor to the film too far uphill, by a mean 1.6 to 1.9 eV a molecule (47% to 57% of the mean size). Their spread doesn't show this error, and how it's shared among the steps is unknown.", "A random 162 steps were searched again on PET-MAD alone, about three times as hard and from another seed. In rev-vdW-DF2 its top was over 0.1 eV lower (about 14% of a typical barrier) in 24, and that much higher in 11. Only 10 of the lower ones were converged saddles that lead to the products, and those were at most 0.5 eV lower.", "As a test of the program alone, VASP made r²SCAN+rVV10 single points on the same structures for 1099 steps of smaller fragments without spin. Its barriers differed from our DFT code's by a mean 0.004 eV (0.6% of their mean size), and by at most 0.03."], "outcome": "The top is a saddle that was converged on DFT's forces, with a negative curvature along its mode. DFT relaxations from its two sides gave the structures before and after it. Those could stop at 0.05 eV/Å, so either may be a shelf and no true minimum.", "top_above_the_reactants_eV": {"rev-vdW-DF2": 1.28, "r²SCAN+rVV10": 1.36, "optB88-vdW": 1.33, "RPBE": 1.07, "range": "0.29 eV, 23% of their mean size (0.08 eV without RPBE)"}, "reaction_energy_eV": {"rev-vdW-DF2": 0.02, "r²SCAN+rVV10": -0.02, "optB88-vdW": 0.06, "RPBE": -0.56, "range": "0.62 eV, 376% of their mean size (0.08 eV without RPBE)", "signs": "differ, but only by RPBE's"}, "rates": {"about": "By transition-state theory, at kT/h over the highest in free energy of the top and the two sides, with no tunnelling, diffusion or count of equivalent paths. Where two fragments meet, a constant is per site, and is to be multiplied by both coverages. The adsorbate's atoms vibrate harmonically on a rigid slab, with imaginary modes and those under 50 cm⁻¹ raised to that, which understates the entropy of what is loosely bound.", "°C": [200, 300, 400], "forward": {"rev-vdW-DF2_zero_point_change_to_the_top_eV": -0.11, "rev-vdW-DF2_prefactor_over_the_top_at_300_°C_per_s": "2.3e+14", "log10_rate_constant_per_s": {"rev-vdW-DF2": [1.8, 4.1, 5.7], "r²SCAN+rVV10": [0.9, 3.4, 5.1], "optB88-vdW": [1.3, 3.6, 5.3], "RPBE": [4.0, 5.9, 7.3], "range": [3.1, 2.5, 2.2], "range_without_RPBE": [0.9, 0.7, 0.6]}}, "backward": {"rev-vdW-DF2_zero_point_change_to_the_top_eV": -0.24, "rev-vdW-DF2_prefactor_over_the_top_at_300_°C_per_s": "1.1e+12", "log10_rate_constant_per_s": {"rev-vdW-DF2": [1.0, 3.0, 4.4], "r²SCAN+rVV10": [-0.2, 2.0, 3.5], "optB88-vdW": [0.9, 2.9, 4.3], "RPBE": [-2.9, -0.3, 1.6], "range": [3.9, 3.3, 2.8], "range_without_RPBE": [1.2, 1.0, 0.9]}}}, "in_rev-vdW-DF2": {"apart": {"Ti(N(CH3)2)2Cl2*": "Ti to 4 Al and 1 Ti; N to 1 Al (×2); Cl to 1 Al (×2)", "H*": "H to 2 Al and 1 Ti", "Ti(N(CH3)2)Cl2*": "Ti to 4 Al and 1 Ti; N to 1 Al; Cl to 1 Al", "HN(CH3)2*": "N to 1 Al"}, "along_the_path": {"before": {"eV_against_the_top_on_the_structures_mesh": -1.38, "parting_Ti1–N6_Å": 2.3, "forming_N6–H22_Å": 2.68, "bonded": "Ti to 4 Al and 1 Ti; N to 1 Al (×2); Cl to 1 Al (×2); H to 2 Al and 1 Ti"}, "top": {"eV_against_the_top_on_the_structures_mesh": 0.0, "parting_Ti1–N6_Å": 3.68, "forming_N6–H22_Å": 1.52, "bonded": "Ti to 4 Al and 1 Ti; N to 1 Al (×2); Cl to 1 Al; H to 1 Al"}, "after": {"eV_against_the_top_on_the_structures_mesh": -0.97, "parting_Ti1–N6_Å": 4.06, "forming_N6–H22_Å": 1.04, "bonded": "Ti to 4 Al and 1 Ti; N to 1 Al (×2); Cl to 1 Al"}}, "at_the_top": {"bonds_to_the_slab_Å": {"Ti1–Ti(s)": [2.75], "Ti1–Al(s)": [2.78, 2.96, 3.03, 3.13], "N6–Al(s)": [1.97], "N15–Al(s)": [2.0], "Cl20–Al(s)": [2.54], "H22–Al(s)": [1.95]}, "own_bonds_Å": {"C2–N6": 1.46, "N6–C7": 1.46, "Ti1–N15": 2.1, "C11–N15": 1.48, "N15–C16": 1.48, "Ti1–Cl20": 2.36, "Ti1–Cl21": 2.28}, "bader_charge_e": -1.8, "bader_charges_e": {"Ti1": 1.26, "C2": 0.32, "N6": -1.22, "C7": 0.32, "C11": 0.29, "N15": -1.35, "C16": 0.3, "Cl20": -0.74, "Cl21": -0.66}, "work_function_eV": {"clean": 4.3, "with_it": 3.84}, "d_band_centre_of_the_bonded_atoms_when_clean_eV": 1.23, "largest_move_of_a_slab_atom_Å": 0.16, "wavenumbers_cm-1": "1237i 47 64 72 84 90 102 111 131 152 154 166 182 192 199 228 233 239 246 258 281 301 313 320 371 399 470 488 832 887 903 1012 1015 1027 1063 1068 1085 1117 1129 1143 1202 1207 1378 1384 1403 1404 1411 1417 1421 1426 1432 1435 1447 1448 2872 2876 2881 2897 2932 2937 2938 2957 2958 2982 3001 3004", "structure_Å": "Ti1 0.00 0.00 1.54; C2 2.98 2.47 2.84; H3 3.60 3.25 3.30; H4 3.63 1.76 2.29; H5 2.49 1.88 3.64; N6 2.00 3.06 1.93; C7 1.24 4.11 2.60; H8 0.70 3.72 3.48; H9 1.92 4.92 2.94; H10 0.50 4.55 1.91; C11 -2.48 -1.26 2.72; H12 -2.30 -0.93 3.76; H13 -3.16 -2.13 2.75; H14 -2.98 -0.45 2.17; N15 -1.20 -1.63 2.07; C16 -0.62 -2.76 2.83; H17 0.29 -3.13 2.34; H18 -0.36 -2.46 3.86; H19 -1.34 -3.60 2.88; Cl20 -1.19 1.79 2.53; Cl21 1.91 -0.71 2.57; H22 2.90 3.56 0.82; Ti(s) 0.17 0.19 -1.20; Al(s) -1.26 -2.03 0.11; Al(s) 1.51 2.36 0.16; Al(s) 1.57 -1.95 -0.04; Al(s) -1.22 2.35 0.06"}}, "run_times": ["a search for a fragment's poses with the learned potential PET-MAD (105 atoms): 1,803 s on 16 vCPUs (Intel Xeon).", "a search for a step's saddles with the learned potential PET-MAD (106 atoms): 2,258 s on 16 vCPUs (Intel Xeon).", "rev-vdW-DF2 search for a saddle and its ends in our DFT code, with the learned potential PET-MAD choosing the steps (106 atoms): 782 s on 16 vCPUs (Intel Xeon).", "rev-vdW-DF2 relaxation of a slab in our DFT code (84 atoms): 22 s on 16 vCPUs (AMD EPYC).", "rev-vdW-DF2 single point on a slab in our DFT code, with a search for lower electronic states, 3 runs (84 to 106 atoms): 16 to 228 s each on 16 vCPUs (AMD EPYC).", "r²SCAN+rVV10 single point on a slab in our DFT code, with a search for lower electronic states, 2 runs (84 to 106 atoms): 87 to 165 s each on 16 vCPUs (AMD EPYC).", "optB88-vdW single point on a slab in our DFT code, with a search for lower electronic states, 2 runs (84 to 106 atoms): 23 to 36 s each on 16 vCPUs (AMD EPYC).", "RPBE single point on a slab in our DFT code, with a search for lower electronic states, 2 runs (84 to 106 atoms): 21 to 32 s each on 16 vCPUs (AMD EPYC).", "searches for saddles and their ends with a learned potential, and not DFT (106 atoms): 24 s on one shared H100.", "rev-vdW-DF2 force constants of an adsorbate by finite differences in our DFT code, 4 runs (106 atoms): 428 to 656 s each on 16 vCPUs (AMD EPYC, Intel Xeon)."]}